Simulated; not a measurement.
{"formula": "Sb2Se3", "space_group": "Pnma", "property": "a dopant's or impurity's charge states, levels and formation energy", "of": {"defect": "interstitial W"}, "series": ["Guests between the atoms in Sb2Se3 (Pnma)", "W between the atoms in different crystals"], "results": {"r²SCAN+rVV10": {"method": {"name": "r²SCAN+rVV10 supercell at one k-point, searched from several starting structures in PBEsol, corrected for its size, and set against HSE06's band edges, with the energies of the states that are stable or nearly so from a larger supercell of 120 atoms at four k-points", "program": "VASP 6.6.1 for the supercells and the alignment of the band edges, and our DFT code for the host's permittivities, gap in HSE06 and competing phases, with our own scripts for the search, the relaxations and the size correction", "known_error": "As it's run here, against 10 measured levels of interstitials (all in Si or Ge), this method was 0.08 eV off on average, or 7% of the gap (18% at worst), where guessing mid-gap is 27% off. Any that it didn't find in the gap (2) count as at its edge. That passed our mark. As it's run here, against 33 measured levels of 4d and 5d metals on a site (21 in Si or Ge), this method was 0.18 eV off on average, or 14% of the gap (35% at worst), and mostly too high, where guessing mid-gap is 26% off. Any that it didn't find in the gap (5) count as at its edge. That passed our mark. The tests of the method as it's run here weren't blind: the calculation, and our rules for which values count, were refined after results on those cases had been seen, though nothing was fitted to them. Formation energies were checked only for 8 interstitial 3d metals in Si, and were 0.43 eV (16%) from measured ones on average, and mostly too low.", "formation_energies": "They are VASP's, all lowered by 0.07 eV, which is our DFT code's difference from it on single points at a charge of +3, each with its own elements. That is because VASP's PAW files here are lighter. At a charge of −4 the shifted energy still lies about 0.13 eV below our DFT code's."}, "values": {"host_band_gap_in_HSE06_eV": 1.41, "stable_charges": [6, 5, 4, 3, 2, 0, -1, -3, -4], "further_charges_may_be_stable": true, "transition_levels": [{"charges": "+6/+5", "above_valence_band_eV": 0.26, "below_conduction_band_eV": 1.15}, {"charges": "+5/+4", "above_valence_band_eV": 0.54, "below_conduction_band_eV": 0.87}, {"charges": "+4/+3", "above_valence_band_eV": 0.62, "below_conduction_band_eV": 0.79}, {"charges": "+3/+2", "above_valence_band_eV": 0.74, "below_conduction_band_eV": 0.67}, {"charges": "+2/0", "above_valence_band_eV": 0.93, "below_conduction_band_eV": 0.48}, {"charges": "0/-1", "above_valence_band_eV": 1.02, "below_conduction_band_eV": 0.39}, {"charges": "-1/-3", "above_valence_band_eV": 1.15, "below_conduction_band_eV": 0.26}, {"charges": "-3/-4", "above_valence_band_eV": 1.19, "below_conduction_band_eV": 0.22}], "formation_energy_with_fermi_level_at_valence_band_top_eV": {"+6": -0.82, "+5": -0.56, "+4": -0.02, "+3": 0.6, "+2": 1.34, "+1": 2.42, "0": 3.2, "-1": 4.22, "-2": 5.39, "-3": 6.52, "-4": 7.71}, "formation_energy_with_fermi_level_in_mid_gap_eV": 2.72, "growth_for_these_energies": {"favours_the_defect": "most", "chemical_potentials_from_elements_at_0_K_eV": {"W": -0.88}, "in_equilibrium_with": ["elemental Sb", "solid WSe₂ from the Materials Project"]}, "unpaired_electrons": {"+6": 0, "+5": 1, "+4": 2, "+3": 3, "+2": 2, "0": 0, "-1": 1, "-3": 1, "-4": null}}, "bader_charges": {"method": "Bader's partition of r²SCAN+rVV10's density in our DFT code, on VASP's structures and spins, in units of e. They are usually much smaller than formal charges.", "by_the_cell's_charge": {"+6": {"guest": 1.45, "nearest_neighbours": [{"element": "Se", "count": 5, "mean_charge": -0.57, "in_the_perfect_crystal": -0.68}]}, "+5": {"guest": 1.39, "nearest_neighbours": [{"element": "Se", "count": 5, "mean_charge": -0.61, "in_the_perfect_crystal": -0.68}]}, "+4": {"guest": 1.3, "nearest_neighbours": [{"element": "Sb", "count": 1, "mean_charge": 0.88, "in_the_perfect_crystal": 1.01}, {"element": "Se", "count": 5, "mean_charge": -0.65, "in_the_perfect_crystal": -0.68}]}, "+3": {"guest": 1.17, "nearest_neighbours": [{"element": "Sb", "count": 1, "mean_charge": 0.85, "in_the_perfect_crystal": 1.0}, {"element": "Se", "count": 5, "mean_charge": -0.68, "in_the_perfect_crystal": -0.68}]}, "+2": {"guest": 1.22, "nearest_neighbours": [{"element": "Sb", "count": 1, "mean_charge": 0.53, "in_the_perfect_crystal": 1.01}, {"element": "Se", "count": 5, "mean_charge": -0.68, "in_the_perfect_crystal": -0.68}]}, "0": {"guest": 0.94, "nearest_neighbours": [{"element": "Sb", "count": 2, "mean_charge": 0.71, "in_the_perfect_crystal": 1.01}, {"element": "Se", "count": 3, "mean_charge": -0.63, "in_the_perfect_crystal": -0.67}]}, "−1": {"guest": 0.91, "nearest_neighbours": [{"element": "Sb", "count": 3, "mean_charge": 0.6, "in_the_perfect_crystal": 1.0}, {"element": "Se", "count": 4, "mean_charge": -0.7, "in_the_perfect_crystal": -0.68}]}, "−3": {"guest": 0.71, "nearest_neighbours": [{"element": "Sb", "count": 4, "mean_charge": 0.61, "in_the_perfect_crystal": 1.0}, {"element": "Se", "count": 4, "mean_charge": -0.72, "in_the_perfect_crystal": -0.68}]}, "−4": {"guest": 0.63, "nearest_neighbours": [{"element": "Sb", "count": 4, "mean_charge": 0.54, "in_the_perfect_crystal": 1.01}, {"element": "Se", "count": 4, "mean_charge": -0.74, "in_the_perfect_crystal": -0.68}]}}}, "second_code": {"method": "Our DFT code repeated the stable states in r²SCAN+rVV10 as single points on VASP's structures and spins, with its own PAW files and its own energies of the elements. It then searched each for a lower electronic state, with the spin free and the atoms held. The structures, the band edges, any change in a larger supercell and any hydrogen-like estimate are taken from the first calculation, so those aren't checked.", "levels_above_valence_band": {"(+6/+5)": {"VASP_eV": 0.26, "dft_eV": 0.26, "difference_as_percent_of_the_gap": -0.3}, "(+5/+4)": {"VASP_eV": 0.54, "dft_eV": 0.54, "difference_as_percent_of_the_gap": 0.2}, "(+4/+3)": {"VASP_eV": 0.62, "dft_eV": 0.64, "difference_as_percent_of_the_gap": 0.8}, "(+3/+2)": {"VASP_eV": 0.74, "dft_eV": 0.76, "difference_as_percent_of_the_gap": 1.1}, "(+2/0)": {"VASP_eV": 0.93, "dft_eV": 0.96, "difference_as_percent_of_the_gap": 2.2}, "(0/−1)": {"VASP_eV": 1.02, "dft_eV": 1.01, "difference_as_percent_of_the_gap": -0.6}, "(−1/−3)": {"VASP_eV": 1.15, "dft_eV": 1.17, "difference_as_percent_of_the_gap": 1.5}, "(−3/−4)": {"VASP_eV": 1.19, "dft_eV": 1.21, "difference_as_percent_of_the_gap": 1.3}}, "formation_energy_from_the_elements_in_mid_gap": {"VASP_eV": 1.92, "dft_eV": 1.84, "difference_as_percent": -3.7}, "search_by_charge": {"+6": "It found no state more than 0.05 eV lower.", "+5": "It found no state more than 0.05 eV lower.", "+4": "It found no state more than 0.05 eV lower.", "+3": "It found no state more than 0.05 eV lower.", "+2": "It found no state more than 0.05 eV lower.", "0": "It found no state more than 0.05 eV lower.", "−1": "It found no state more than 0.05 eV lower.", "−3": "It found no state more than 0.05 eV lower.", "−4": "It found no state more than 0.05 eV lower."}}, "g0w0": {"method": "Our DFT code ran G₀W₀ from r²SCAN, without spin–orbit coupling, on the host's own cell, with a k-mesh of 4×2×2, and on the defect's closed shells, with the supercell's 60 sites and one k-point. A closed shell's quasiparticle gives the level with the atoms held, and our own code corrects that for the cell's size, taking its charge as a point. VASP's energy of the relaxation that follows is added where an electron leaves, and subtracted where one arrives. A level that takes several electrons at once is the mean of its steps. These levels weren't converged in the cell's size or checked against measurements, and a d or f level can depend strongly on the functional from which G₀W₀ starts.", "host's_gap_eV": 1.41, "levels": {"(+6/+5)": {"r²SCAN+rVV10's_level_as_percent_of_HSE06's_gap": 19, "G₀W₀'s_level_above_its_valence_band_eV": 0.28, "as_percent_of_its_gap": 20, "steps": [{"from_charge": 6, "to_charge": 5, "G₀W₀'s_level_with_the_atoms_held_eV": 0.57, "r²SCAN+rVV10's_relaxation_energy_eV": 0.1, "change_in_a_larger_supercell_eV": -0.19}]}, "(0/−1)": {"r²SCAN+rVV10's_level_as_percent_of_HSE06's_gap": 72, "G₀W₀'s_level_above_its_valence_band_eV": 1.06, "as_percent_of_its_gap": 76, "steps": [{"from_charge": 0, "to_charge": -1, "G₀W₀'s_level_with_the_atoms_held_eV": 1.45, "r²SCAN+rVV10's_relaxation_energy_eV": 0.32, "change_in_a_larger_supercell_eV": -0.07}]}, "(−3/−4)": {"r²SCAN+rVV10's_level_as_percent_of_HSE06's_gap": 84, "G₀W₀'s_level_above_its_valence_band_eV": 1.18, "as_percent_of_its_gap": 84, "steps": [{"from_charge": -4, "to_charge": -3, "r²SCAN+rVV10's_relaxation_energy_eV": 0.23, "change_in_a_larger_supercell_eV": -0.02}]}}}}, "HSE06": {"method": {"name": "HSE06 supercell at one k-point, with the atoms relaxed from where r²SCAN+rVV10 left them after a search in PBEsol, and corrected for its size, with r²SCAN+rVV10's changes of energy in a larger supercell of 120 atoms at four k-points", "program": "Our DFT code, after the semilocal runs in VASP 6.6.1, with our own scripts for the search, the relaxations and the size correction", "known_error": "As it's run here, against 9 measured levels of interstitials (all in Si or Ge), this method was 0.13 eV off on average, or 12% of the gap (28% at worst), where guessing mid-gap is 26% off. Any that it didn't find in the gap (2) count as at its edge. That missed our pass mark, since it lacked over a fifth of the levels. It gave no value for 1 more. As it's run here, against 33 measured levels of 4d and 5d metals on a site (21 in Si or Ge), this method was 0.12 eV off on average, or 10% of the gap (32% at worst), and mostly too high, where guessing mid-gap is 26% off. Any that it didn't find in the gap (6) count as at its edge. That passed our mark. The tests of the method as it's run here weren't blind: the calculation, and our rules for which values count, were refined after results on those cases had been seen, though nothing was fitted to them."}, "values": {"host_band_gap_eV": 1.44, "stable_charges": [6, 5, 3, 2, -1, -2, -4], "further_charges_may_be_stable": true, "transition_levels": [{"charges": "+6/+5", "above_valence_band_eV": 0.12, "below_conduction_band_eV": 1.32}, {"charges": "+5/+3", "above_valence_band_eV": 0.55, "below_conduction_band_eV": 0.89}, {"charges": "+3/+2", "above_valence_band_eV": 0.86, "below_conduction_band_eV": 0.59}, {"charges": "+2/-1", "above_valence_band_eV": 1.02, "below_conduction_band_eV": 0.43}, {"charges": "-1/-2", "below_conduction_band_eV": 0.24}, {"charges": "-2/-4", "above_valence_band_eV": 1.23, "below_conduction_band_eV": 0.21}]}}, "DD-RSH-CAM": {"method": {"name": "DD-RSH-CAM supercell at one k-point, with the atoms relaxed from where r²SCAN+rVV10 left them after a search in PBEsol, and corrected for its size, with r²SCAN+rVV10's changes of energy in a larger supercell of 120 atoms at four k-points", "program": "Our DFT code, after the semilocal runs in VASP 6.6.1, with our own scripts for the search, the relaxations and the size correction", "known_error": "As it's run here, against 9 measured levels of interstitials (all in Si or Ge), this method was 0.23 eV off on average, or 20% of the gap (54% at worst), and mostly too high, where guessing mid-gap is 26% off. Any that it didn't find in the gap (2) count as at its edge. That missed our pass mark, since it lacked over a fifth of the levels. It gave no value for 1 more. As it's run here, against 31 measured levels of 4d and 5d metals on a site (21 in Si or Ge), this method was 0.17 eV off on average, or 13% of the gap (32% at worst), and mostly too high, where guessing mid-gap is 25% off. Any that it didn't find in the gap (6) count as at its edge. That passed our mark. It gave no value for 2 more. The tests of the method as it's run here weren't blind: the calculation, and our rules for which values count, were refined after results on those cases had been seen, though nothing was fitted to them."}, "values": {"host_band_gap_eV": 1.37, "stable_charges": [6, 5, 4, 3, 2, -1, -2, -3, -4], "further_charges_may_be_stable": true, "transition_levels": [{"charges": "+6/+5", "above_valence_band_eV": 0.09, "below_conduction_band_eV": 1.29}, {"charges": "+5/+4", "above_valence_band_eV": 0.42, "below_conduction_band_eV": 0.95}, {"charges": "+4/+3", "above_valence_band_eV": 0.45, "below_conduction_band_eV": 0.92}, {"charges": "+3/+2", "above_valence_band_eV": 0.87, "below_conduction_band_eV": 0.5}, {"charges": "+2/-1", "above_valence_band_eV": 1.0, "below_conduction_band_eV": 0.37}, {"charges": "-1/-2", "above_valence_band_eV": 1.09, "below_conduction_band_eV": 0.28}, {"charges": "-2/-3", "below_conduction_band_eV": 0.18}, {"charges": "-3/-4", "above_valence_band_eV": 1.23, "below_conduction_band_eV": 0.14}]}}}, "formation_energy_from_the_elements_in_mid_gap": {"about": "The guest comes from its element at 0 K, and any atom that it replaces returns to its own, so no compound limits their chemical potentials. The Fermi level is in the middle of HSE06's gap, and each method has its own lowest charge there. The elements have r²SCAN's structures and magnetic orders in each method, but for weak moments and moves worth under 0.05 eV, and any change that r²SCAN found in a larger supercell is added in each. Unless it's noted otherwise, the r²SCAN and rev-vdW-DF2 values are VASP's, shifted by our DFT code's difference from it on single points in r²SCAN. The HSE06 value comes from the same code and supercells as its levels, with no dispersion forces. The rev-vdW-DF2 value comes from single points in VASP on r²SCAN's structures and spins, at each charge within 0.5 eV of the lowest in r²SCAN. HSE06's and rev-vdW-DF2's formation energies haven't been checked against measurements. The charge in mid-gap is +3 in r²SCAN+rVV10, +3 in HSE06, +2 in rev-vdW-DF2. HSE06's value rests on elemental W, and a hybrid is poorly suited to a metal with partly filled d bands.", "r²SCAN+rVV10": {"program": "VASP, shifted towards our DFT code", "charge": 3, "energy_eV": 1.84}, "HSE06": {"program": "our DFT code", "charge": 3, "energy_eV": 1.7, "by_charge_with_fermi_level_at_valence_band_top_eV": {"+6": -1.69, "+5": -1.56, "+3": -0.47, "+2": 0.39, "−1": 3.44, "−2": 4.64, "−4": 7.1}}, "rev-vdW-DF2": {"program": "VASP, shifted towards our DFT code", "charge": 2, "energy_eV": 1.96}, "agreement": {"on_the_sign": "they agree", "spread_eV": 0.26, "spread_as_percent_of_the_mean_size": 14}}, "explaining_quantities": {"about": "These are for the first supercell, and the charges that came out stable, except those whose energy is only an estimate. Each functional relaxes from the last one's structure, and stops once it's predicted to gain under 8 meV more (16 in r²SCAN, after its first step), so distances may be a few hundredths of an Å off its own minimum, or still the last one's. One k-point can split bonds that should be equal, by as much as 6% for a soft centre in a narrow gap, and so a splitting of that size doesn't show a real distortion. A guest's move off its site may be false too. Orbitals are Kohn–Sham ones at the supercell's one k-point, which misses the band edges, and count from that functional's own valence-band top with no correction for the cell's charge, so they aren't transition levels. The nearest atoms needn't all be bonded.", "host_band_edges_on_r²SCAN+rVV10's_structure_with_the_mean_potentials_aligned": {"r²SCAN+rVV10": {"valence_band_top_eV": 0.0, "conduction_band_bottom_eV": 1.09}, "HSE06": {"valence_band_top_eV": -0.21, "conduction_band_bottom_eV": 1.21}}, "host_static_permittivity_in_r²SCAN_principal_values": [12.8, 101.4, 108.6], "r²SCAN+rVV10": {"moments_and_shares": "within VASP's atomic spheres", "by_charge": {"+6": {"nearest_atoms_Å": {"Se": [2.31, 2.48, 2.48, 2.62, 2.65], "Sb": [2.82]}, "largest_move_of_a_host_atom_Å": 0.76, "the_cell's_moment_μB": 0, "highest_filled_orbital": {"eV": -0.15, "percent_on_the_guest": 2}, "lowest_empty_orbital": {"eV": 0.38, "percent_on_the_guest": 54}}, "+5": {"nearest_atoms_Å": {"Se": [2.3, 2.54, 2.54, 2.63, 2.64], "Sb": [2.84]}, "largest_move_of_a_host_atom_Å": 0.74, "the_cell's_moment_μB": 1, "moment_on_the_guest_μB": 0.84, "highest_filled_orbital": {"eV": 0.05, "percent_on_the_guest": 40}, "lowest_empty_orbital": {"eV": 0.69, "percent_on_the_guest": 49}}, "+4": {"nearest_atoms_Å": {"Se": [2.38, 2.55, 2.58, 2.63, 2.65], "Sb": [2.78]}, "largest_move_of_a_host_atom_Å": 0.73, "the_cell's_moment_μB": 2, "moment_on_the_guest_μB": 1.44, "highest_filled_orbital": {"eV": 0.31, "percent_on_the_guest": 44}, "lowest_empty_orbital": {"eV": 0.82, "percent_on_the_guest": 47}}, "+3": {"nearest_atoms_Å": {"Se": [2.53, 2.57, 2.58, 2.67, 2.68], "Sb": [2.67]}, "largest_move_of_a_host_atom_Å": 0.77, "the_cell's_moment_μB": 3, "moment_on_the_guest_μB": 2.07, "highest_filled_orbital": {"eV": 0.25, "percent_on_the_guest": 50}, "lowest_empty_orbital": {"eV": 1.1, "percent_on_the_guest": 31}}, "+2": {"nearest_atoms_Å": {"Se": [2.41, 2.45, 2.57, 2.66, 2.89], "Sb": [2.7]}, "largest_move_of_a_host_atom_Å": 2.13, "the_cell's_moment_μB": 2, "moment_on_the_guest_μB": 1.51, "highest_filled_orbital": {"eV": 0.41, "percent_on_the_guest": 57}, "lowest_empty_orbital": {"eV": 1.06, "percent_on_the_guest": 48}}, "0": {"nearest_atoms_Å": {"Se": [2.27, 2.59, 2.63, 2.79], "Sb": [2.74, 2.76, 2.82]}, "largest_move_of_a_host_atom_Å": 1.08, "the_cell's_moment_μB": 0, "highest_filled_orbital": {"eV": 0.28, "percent_on_the_guest": 27}, "lowest_empty_orbital": {"eV": 1.12, "percent_on_the_guest": 38}}, "-1": {"nearest_atoms_Å": {"Se": [2.46, 2.55, 2.61, 2.75], "Sb": [2.74, 2.77, 2.86]}, "largest_move_of_a_host_atom_Å": 1.06, "the_cell's_moment_μB": 1, "moment_on_the_guest_μB": 0.6, "highest_filled_orbital": {"eV": 0.53, "percent_on_the_guest": 42}, "lowest_empty_orbital": {"eV": 1.04, "percent_on_the_guest": 32}}, "-3": {"nearest_atoms_Å": {"Se": [2.57, 2.63, 2.66, 2.79], "Sb": [2.7, 2.71, 2.81, 3.01]}, "largest_move_of_a_host_atom_Å": 1.06, "the_cell's_moment_μB": 1, "moment_on_the_guest_μB": 0.56, "highest_filled_orbital": {"eV": 0.74, "percent_on_the_guest": 42}, "lowest_empty_orbital": {"eV": 1.17, "percent_on_the_guest": 28}}, "-4": {"is_settled": false, "nearest_atoms_Å": {"Se": [2.58, 2.7, 2.74, 2.87], "Sb": [2.66, 2.71, 2.77, 2.82]}, "largest_move_of_a_host_atom_Å": 1.14, "the_cell's_moment_μB": 0, "highest_filled_orbital": {"eV": 0.83, "percent_on_the_guest": 39}, "lowest_empty_orbital": {"eV": 1.36, "percent_on_the_guest": 3}}}}, "HSE06": {"moments_and_shares": "Hirshfeld's and Voronoi's, in our DFT code", "by_charge": {"+6": {"nearest_atoms_Å": {"Se": [2.29, 2.47, 2.47, 2.61, 2.65], "Sb": [2.84]}, "largest_move_of_a_host_atom_Å": 0.75, "the_cell's_moment_μB": 0, "highest_filled_orbital": {"eV": -0.12, "percent_on_the_guest": 1}, "lowest_empty_orbital": {"eV": 0.75, "percent_on_the_guest": 39}}, "+5": {"nearest_atoms_Å": {"Se": [2.29, 2.55, 2.55, 2.62, 2.63], "Sb": [2.85]}, "largest_move_of_a_host_atom_Å": 0.75, "the_cell's_moment_μB": 1, "moment_on_the_guest_μB": 0.84, "highest_filled_orbital": {"eV": -0.01, "percent_on_the_guest": 15}, "lowest_empty_orbital": {"eV": 1.12, "percent_on_the_guest": 31}}, "+3": {"nearest_atoms_Å": {"Se": [2.54, 2.59, 2.6, 2.67, 2.67], "Sb": [2.7]}, "largest_move_of_a_host_atom_Å": 0.79, "the_cell's_moment_μB": 3, "moment_on_the_guest_μB": 2.1, "highest_filled_orbital": {"eV": 0.17, "percent_on_the_guest": 28}, "lowest_empty_orbital": {"eV": 1.59, "percent_on_the_guest": 15}}, "+2": {"nearest_atoms_Å": {"Se": [2.42, 2.45, 2.57, 2.68, 2.85], "Sb": [2.71]}, "largest_move_of_a_host_atom_Å": 2.18, "the_cell's_moment_μB": 2, "moment_on_the_guest_μB": 1.5, "highest_filled_orbital": {"eV": 0.28, "percent_on_the_guest": 32}, "lowest_empty_orbital": {"eV": 1.47, "percent_on_the_guest": 32}}, "-1": {"nearest_atoms_Å": {"Se": [2.44, 2.53, 2.6, 2.74], "Sb": [2.74, 2.77, 2.84]}, "largest_move_of_a_host_atom_Å": 1.06, "the_cell's_moment_μB": 1, "moment_on_the_guest_μB": 0.62, "highest_filled_orbital": {"eV": 0.54, "percent_on_the_guest": 27}, "lowest_empty_orbital": {"eV": 1.48, "percent_on_the_guest": 17}}, "-2": {"nearest_atoms_Å": {"Se": [2.53, 2.6, 2.67, 2.77], "Sb": [2.72, 2.78, 2.8]}, "largest_move_of_a_host_atom_Å": 1.17, "the_cell's_moment_μB": 2, "moment_on_the_guest_μB": 1.27, "highest_filled_orbital": {"eV": 0.7, "percent_on_the_guest": 30}, "lowest_empty_orbital": {"eV": 1.55, "percent_on_the_guest": 13}}, "-4": {"nearest_atoms_Å": {"Se": [2.58, 2.67, 2.72, 2.82], "Sb": [2.65, 2.71, 2.75, 2.81]}, "largest_move_of_a_host_atom_Å": 1.14, "the_cell's_moment_μB": 0, "highest_filled_orbital": {"eV": 0.92, "percent_on_the_guest": 27}, "lowest_empty_orbital": {"eV": 1.76, "percent_on_the_guest": 1}}}}, "DD-RSH-CAM": {"moments_and_shares": "Hirshfeld's and Voronoi's, in our DFT code", "by_charge": {"+6": {"nearest_atoms_Å": {"Se": [2.29, 2.47, 2.47, 2.61, 2.65], "Sb": [2.85]}, "largest_move_of_a_host_atom_Å": 0.75, "the_cell's_moment_μB": 0, "highest_filled_orbital": {"eV": -0.14, "percent_on_the_guest": 1}, "lowest_empty_orbital": {"eV": 0.71, "percent_on_the_guest": 38}}, "+5": {"nearest_atoms_Å": {"Se": [2.28, 2.54, 2.55, 2.62, 2.63]}, "largest_move_of_a_host_atom_Å": 0.74, "the_cell's_moment_μB": 1, "moment_on_the_guest_μB": 0.88, "highest_filled_orbital": {"eV": -0.05, "percent_on_the_guest": 11}, "lowest_empty_orbital": {"eV": 1.01, "percent_on_the_guest": 30}}, "+4": {"nearest_atoms_Å": {"Se": [2.38, 2.57, 2.59, 2.63, 2.65], "Sb": [2.8]}, "largest_move_of_a_host_atom_Å": 0.74, "the_cell's_moment_μB": 2, "moment_on_the_guest_μB": 1.49, "highest_filled_orbital": {"eV": 0.19, "percent_on_the_guest": 25}, "lowest_empty_orbital": {"eV": 1.13, "percent_on_the_guest": 30}}, "+3": {"nearest_atoms_Å": {"Se": [2.55, 2.59, 2.6, 2.67, 2.68], "Sb": [2.71]}, "largest_move_of_a_host_atom_Å": 0.8, "the_cell's_moment_μB": 3, "moment_on_the_guest_μB": 2.13, "highest_filled_orbital": {"eV": 0.1, "percent_on_the_guest": 22}, "lowest_empty_orbital": {"eV": 1.5, "percent_on_the_guest": 14}}, "+2": {"nearest_atoms_Å": {"Se": [2.42, 2.45, 2.57, 2.68, 2.86], "Sb": [2.72]}, "largest_move_of_a_host_atom_Å": 2.17, "the_cell's_moment_μB": 2, "moment_on_the_guest_μB": 1.55, "highest_filled_orbital": {"eV": 0.2, "percent_on_the_guest": 30}, "lowest_empty_orbital": {"eV": 1.36, "percent_on_the_guest": 31}}, "-1": {"nearest_atoms_Å": {"Se": [2.45, 2.54, 2.59, 2.74], "Sb": [2.75, 2.78, 2.86]}, "largest_move_of_a_host_atom_Å": 1.06, "the_cell's_moment_μB": 1, "moment_on_the_guest_μB": 0.66, "highest_filled_orbital": {"eV": 0.46, "percent_on_the_guest": 25}, "lowest_empty_orbital": {"eV": 1.4, "percent_on_the_guest": 26}}, "-2": {"nearest_atoms_Å": {"Se": [2.53, 2.6, 2.67, 2.77], "Sb": [2.73, 2.79, 2.82]}, "largest_move_of_a_host_atom_Å": 1.17, "the_cell's_moment_μB": 2, "moment_on_the_guest_μB": 1.33, "highest_filled_orbital": {"eV": 0.6, "percent_on_the_guest": 28}, "lowest_empty_orbital": {"eV": 1.48, "percent_on_the_guest": 12}}, "-3": {"nearest_atoms_Å": {"Se": [2.57, 2.63, 2.66, 2.77], "Sb": [2.69, 2.71, 2.79, 3.06]}, "largest_move_of_a_host_atom_Å": 1.11, "the_cell's_moment_μB": 1, "moment_on_the_guest_μB": 0.73, "highest_filled_orbital": {"eV": 0.76, "percent_on_the_guest": 27}, "lowest_empty_orbital": {"eV": 1.62, "percent_on_the_guest": 11}}, "-4": {"nearest_atoms_Å": {"Se": [2.57, 2.66, 2.72, 2.83], "Sb": [2.66, 2.71, 2.77, 2.82]}, "largest_move_of_a_host_atom_Å": 1.13, "the_cell's_moment_μB": 0, "highest_filled_orbital": {"eV": 0.88, "percent_on_the_guest": 26}, "lowest_empty_orbital": {"eV": 1.69, "percent_on_the_guest": 1}}}}}, "structure": {"host": {"relaxed_in": "r²SCAN+rVV10", "relaxed_by": "our DFT code", "cell": {"a": 12.011, "b": 3.989, "c": 11.609}, "sites": [["Sb", "4c", 0.0304, 0.25, 0.171], ["Sb", "4c", 0.3552, 0.25, 0.9615], ["Se", "4c", 0.0531, 0.25, 0.6286], ["Se", "4c", 0.2104, 0.25, 0.3061], ["Se", "4c", 0.3721, 0.25, 0.5542]], "starting_structure": "a measured one from the Crystallography Open Database"}, "defect_in_r²SCAN+rVV10": {"supercell_vectors_Å": [[0.0, 0.0, -11.609], [0.0, -11.966, 0.0], [-12.011, 0.0, 0.0]], "the_16_nearest_atoms_from_the_guest_by_charge_Å": {"+6": [["Se", -0.91, 0.0, 2.12], ["Se", 1.61, 1.88, -0.05], ["Se", 1.59, -1.9, 0.0], ["Se", -1.76, 1.72, -0.89], ["Se", -1.78, -1.75, -0.9], ["Sb", 0.64, -0.03, -2.75], ["Sb", -3.56, 0.0, -0.03], ["Sb", 2.86, 0.02, 2.51], ["Se", -0.88, -3.93, 2.03], ["Se", -0.89, 3.96, 2.03], ["Se", 3.12, -0.02, -3.3], ["Se", -0.13, 2.05, -4.09], ["Sb", 0.69, 4.03, -2.09], ["Se", -0.12, -2.09, -4.1], ["Sb", 0.68, -4.1, -2.08], ["Sb", 4.14, -1.95, -1.11]], "+5": [["Se", -0.84, 0.01, 2.15], ["Se", 1.64, 1.93, -0.09], ["Se", 1.64, -1.94, -0.06], ["Se", -1.75, 1.74, -0.92], ["Se", -1.76, -1.73, -0.93], ["Sb", 0.68, -0.02, -2.76], ["Sb", -3.55, 0.02, -0.09], ["Sb", 2.93, 0.03, 2.42], ["Se", -0.84, -3.92, 2.0], ["Se", -0.85, 3.97, 2.0], ["Se", 3.16, -0.02, -3.33], ["Se", -0.1, 2.04, -4.13], ["Sb", 0.7, 4.03, -2.13], ["Se", -0.09, -2.08, -4.12], ["Sb", 0.7, -4.1, -2.11], ["Sb", 4.15, -1.95, -1.1]], "+4": [["Se", 0.89, 0.01, 2.21], ["Se", -1.65, 1.95, -0.02], ["Se", -1.66, -1.97, 0.08], ["Se", 1.77, -1.74, -0.88], ["Se", 1.79, 1.77, -0.83], ["Sb", -0.67, -0.02, -2.69], ["Sb", 3.54, 0.0, -0.01], ["Sb", -2.86, 0.0, 2.43], ["Se", -3.15, -0.01, -3.23], ["Se", 0.82, -3.95, 2.08], ["Se", 0.06, 2.04, -4.07], ["Se", 0.83, 3.98, 2.06], ["Se", 0.06, -2.08, -4.06], ["Sb", -0.7, 4.02, -2.06], ["Sb", -0.69, -4.1, -2.04], ["Sb", -4.11, -1.95, -1.04]], "+3": [["Se", -1.16, 0.03, 2.25], ["Se", 1.63, -1.97, 0.21], ["Se", 1.64, 1.98, 0.2], ["Se", -1.88, -1.76, -0.69], ["Sb", 0.65, -0.01, -2.59], ["Se", -1.88, 1.79, -0.69], ["Sb", -3.39, 0.03, 0.65], ["Sb", 2.83, 0.04, 2.51], ["Se", 3.13, -0.01, -3.12], ["Se", -0.15, 2.05, -3.93], ["Se", -0.15, -2.07, -3.93], ["Sb", 0.67, 4.02, -1.88], ["Sb", 0.66, -4.06, -1.89], ["Se", -0.93, -3.92, 2.23], ["Sb", 4.09, -1.94, -0.92], ["Sb", 4.11, 1.95, -0.9]], "+2": [["Se", -0.62, -1.67, 1.62], ["Se", -2.05, 0.31, -1.29], ["Se", 1.12, -1.64, -1.62], ["Se", -0.64, 1.96, 1.69], ["Sb", 2.13, 1.24, 1.11], ["Se", 1.1, 1.98, -1.79], ["Sb", -1.17, -1.86, -2.97], ["Sb", 0.44, -3.85, 0.4], ["Sb", -1.19, 2.27, -3.1], ["Sb", 0.34, 4.16, 0.44], ["Se", 2.51, 0.17, 3.48], ["Se", -1.83, -3.81, -1.07], ["Sb", 2.39, 0.2, -3.69], ["Sb", -3.42, 0.17, 2.78], ["Se", 4.43, 0.11, 0.16], ["Se", -1.83, 4.18, -1.14]], "0": [["Se", 2.05, -0.33, -0.92], ["Se", -1.97, 1.63, -0.4], ["Se", -0.96, -0.41, 2.41], ["Sb", -1.35, -0.14, -2.38], ["Sb", 0.42, -2.35, 1.39], ["Se", -1.75, -2.13, -0.38], ["Sb", 1.16, 2.26, 1.22], ["Se", 1.24, 3.73, -1.38], ["Se", -0.88, 3.55, 2.4], ["Sb", 2.32, 1.74, -3.28], ["Sb", -1.22, 3.75, -2.21], ["Se", -0.11, 1.67, -4.21], ["Se", 2.09, 1.59, 3.71], ["Se", 4.22, 1.66, 0.72], ["Se", -0.06, -2.22, -4.11], ["Se", 1.31, -4.3, -1.33]], "-1": [["Se", -0.94, 1.19, 1.93], ["Se", 1.05, -0.58, -2.25], ["Se", -0.43, -2.44, 0.83], ["Sb", 2.18, 1.55, -0.59], ["Se", 2.29, -0.47, 1.45], ["Sb", -2.44, -0.57, -1.19], ["Sb", -1.12, 2.49, -0.87], ["Sb", 2.0, -2.68, -0.11], ["Sb", 0.46, -0.71, 3.6], ["Se", -2.43, 1.39, -3.03], ["Se", 0.96, 3.39, -2.31], ["Se", -4.31, 1.39, 0.21], ["Se", 2.72, 3.24, 1.62], ["Se", -2.31, -2.7, -2.84], ["Sb", -0.05, 1.36, -4.39], ["Se", -3.35, -0.66, 3.12]], "-3": [["Se", -0.97, 1.25, 2.02], ["Se", 0.91, -0.55, -2.4], ["Se", -0.58, -2.38, 1.03], ["Sb", 2.11, 1.58, -0.56], ["Sb", -2.45, -0.55, -1.04], ["Se", 2.26, -0.37, 1.59], ["Sb", -1.15, 2.45, -0.76], ["Sb", 1.79, -2.42, -0.08], ["Sb", 0.37, -0.67, 3.65], ["Se", -2.58, 1.38, -2.92], ["Se", 0.86, 3.36, -2.32], ["Sb", -0.22, 1.35, -4.29], ["Se", 2.63, 3.26, 1.66], ["Se", -2.43, -2.69, -2.77], ["Sb", 0.5, 3.24, 3.25], ["Se", -4.41, 1.39, 0.29]], "-4, not settled": [["Se", -1.03, 1.22, -2.03], ["Sb", 2.05, 1.6, 0.52], ["Se", 0.76, -0.39, 2.56], ["Sb", -2.44, -0.51, 1.06], ["Se", -0.6, -2.36, -1.26], ["Sb", 1.62, -2.24, 0.18], ["Sb", -1.17, 2.46, 0.74], ["Se", 2.34, -0.34, -1.63], ["Sb", 0.37, -0.63, -3.53], ["Se", -2.62, 1.44, 2.91], ["Se", 0.83, 3.43, 2.25], ["Se", 2.43, 3.35, -1.66], ["Sb", -0.29, 1.44, 4.26], ["Se", -2.54, -2.56, 2.81], ["Sb", 0.35, 3.3, -3.36], ["Se", 4.55, -0.61, 1.12]]}}}, "notes": {"on all the methods": ["Charges from +6 to −4 were calculated, in a supercell of 60 atoms whose images lie 11.6 Å apart. There, at one mean-value k-point, away from Γ, VASP relaxed 411 defect structures with PBEsol, and then, with r²SCAN+rVV10, the best at each charge that the defect held. A relaxation stops, often at its first step in the second functional, once it is predicted to gain under 4 meV more in the first or 8 meV in the second (16 after its first step), and that gain is counted. One that runs out of steps may have up to 50 meV left. The size correction (after Kumagai and Oba) uses a static permittivity of 13 to 109 by axis. Of the structures in PBEsol, 264 began from random places, at charges of +6, +5, +4, +3, +2, +1, 0, −1, −2, −3 and −4, and 38 of these came to no usable end. An earlier best structure at each such charge was also relaxed further in PBEsol, towards a tolerance of 0.2 meV. Where PBEsol left other forms near the best there, the lowest few were relaxed in r²SCAN+rVV10 too. Last, twelve in PBEsol began from the best structure of a nearby charge. That stage, with its finds carried to nearby charges, lowered the first supercell's own state by 0.20 eV at +2, 0.27 eV at +1, 0.12 eV at 0, 0.07 eV at −1, 0.23 eV at −2 and 0.30 eV at −3. Since the first supercell's size can decide between close structures, seven more of them, at charges of +6, +5, +4, −1 and −4, were relaxed in r²SCAN+rVV10 in a larger one too. So were two that came of relaxing a winner's structure at a nearby charge in the first supercell, at charges of +2 and 0. For the charge +4 such a structure lies 0.12 eV (8% of HSE06's gap) below the earlier choice there, and 0.10 eV above it in the first supercell. It takes that one's place in both cells. For the charge −1 such a structure lies 0.16 eV (12% of HSE06's gap) below the earlier choice there, and 0.07 eV below it in the first supercell. It takes that one's place in both cells. For the charge −4 such a structure lies 0.39 eV (28% of HSE06's gap) below the earlier choice there, and 0.08 eV above it in the first supercell. It takes that one's place in both cells, in another spin that lowers it further in the first. A structure that was replaced didn't go on to the hybrids, in which it could be the lower.", "Only its likeliest places and some random ones were calculated, so a lower one may have been missed.", "A guest that takes a host atom's site, and leaves that atom between the others, can count as this defect too, but the search often misses such forms. The values aren't compared with those of the two as separate defects, which may cost less.", "At a charge of +2 it has in effect taken one Sb's site in the first supercell, so the atom without a site is the host's.", "Only the nearest neighbours are listed, so longer bonds may be left out.", "Every value leaves out spin–orbit coupling, which in r²SCAN+rVV10 narrows the host's gap by 0.09 eV (8%). It is strong in the 5d shell of W, so any level or spin that involves that shell is less sure.", "The host was relaxed with its symmetry kept. On a coarser k-mesh that both codes took, VASP's gap with the supercell's PAW files differs from our DFT code's in HSE06 by −0.030 eV (−2.1%), and in DD-RSH-CAM by −0.054 eV (−4.0%). The conduction-band bottom is set by our DFT code's gap, so depths below it from VASP's cells would change by as much against VASP's own.", "DD-RSH-CAM's share of exact exchange comes from the electronic permittivity in r²SCAN, and wasn't made self-consistent. Fitted to the screening in the random-phase approximation on r²SCAN's bands, its inverse range is 1.19 Å⁻¹.", "The search can still miss a lower structure. In 91 settled defects of a random sample, twelve further random starting structures at each charge that they held lowered the least energy at some Fermi level by over 0.1 eV in 11, in r²SCAN's first supercell. The median of those falls was 0.4 eV (17% of the gap), and the largest 1.9 eV. Counting unstable charges too, 27 of 424 states fell by over 0.1 eV. This record's search had one more round than was tested there, and how often that still misses a structure wasn't measured.", "At a charge of +2, +1, 0, −1, −2 and −3, the search's last stage replaced its earlier state, for a gain of under 0.5 eV. That earlier state could still be the lower in a larger supercell or a hybrid.", "To scale any error here, 0.1 eV is 7.1% of this crystal's gap in HSE06. The tests and other runs of ours that the methods' notes cite mostly used earlier builds of the programs."], "on r²SCAN+rVV10": ["Aligned by the mean electrostatic potential, HSE06's valence-band top lies 0.21 eV below r²SCAN+rVV10's, and its conduction-band bottom 0.12 eV above r²SCAN+rVV10's, whose gap is 1.09 eV with the supercell's settings. Unless it is said below, a deep level stays put while those edges move, so its depth changes by that edge's shift.", "With r²SCAN+rVV10, VASP also relaxed the states that are stable or nearly so in a larger supercell, of 120 atoms whose images lie 16.7 Å apart, and corrected them likewise. That changed their energies by +0.73 eV at +6, +0.53 eV at +5, +0.23 eV at +4, +0.24 eV at +3, −0.06 eV at +2, −0.02 eV at +1, +0.05 eV at 0, −0.02 eV at −1, +0.10 eV at −2, +0.15 eV at −3 and +0.13 eV at −4. In that cell they and the perfect crystal were last relaxed with four k-points in place of one, which by itself changed their energies by up to 0.02 eV. The results include those changes, while the structures and the relaxation that follows a capture are the first cell's. Any other charge takes the change of the nearest one that was repeated, or of that one's earlier structure where the larger cell chose another. Counting from the valence-band top, and with the structures that the larger cell chose, the first cell alone gave (+6/+5) at 0.45 eV; (+5/+3) at 0.73 eV; (+3/0) at 0.93 eV; (0/−2) at 1.07 eV; (−2/−3) at 1.07 eV; (−3/−4) at 1.21 eV. A still larger cell might move (+6/+5), (+5/+4), (+3/+2) and the formation energy by up to as much again, either way.", "The level (+2/0) takes more than one electron at once (negative U), and there the charge +1 lies 0.14 eV higher. The level (−1/−3) takes more than one electron at once, but there the charge −2 lies 0.02 eV higher, so near that a negative U isn't shown.", "At a charge of +4, with two unpaired electrons and 79% of the atoms' spin on one W, it has 5 Se at 2.38 to 2.65 Å and 1 Sb at 2.78 Å, and 2 Sb atoms have moved 0.6 to 0.7 Å away from it. At a charge of +3, with three unpaired electrons and 83% of the atoms' spin on one W, it has 5 Se at 2.53 to 2.68 Å and 1 Sb at 2.67 Å, and one Sb atom has moved 0.8 Å away from it. At a charge of +5, with one unpaired electron and 78% of the atoms' spin on one W, it has 5 Se at 2.30 to 2.64 Å, and 2 Sb atoms have moved 0.7 Å away from it. At a charge of +2, with two unpaired electrons and 80% of the atoms' spin on one W, it has 5 Se at 2.41 to 2.89 Å and 1 Sb at 2.70 Å, and one Sb atom has moved 2.1 Å away from it. At a charge of +6, it has 5 Se at 2.31 to 2.65 Å, and 2 Sb atoms have moved 0.6 to 0.8 Å away from it.", "From its element at 0 K, whatever else that would form, it costs 0.87 eV less.", "At a charge of +2 the defect can capture a hole from the valence-band top, which frees 0.74 eV. Its luminescence isn't settled, since with the atoms held the charge of +3 didn't stay on the defect, so these numbers are only for information. The atoms then rearrange, by 48.9 amu^½ Å in mass-weighted distance, and give 0.98 eV to phonons, which is more than that, so it gives off no light. Of that relaxation, 0.12 eV is the correction for the cell's size, mostly for the ions' polarisation beyond it. The motion and its forces are only those within the cell. An atom moves by 1.5 Å or more, even to the nearest copy of the final structure. Any error in HSE06's gap passes into these energies. So this capture's relaxation probably includes a step from one well to another, which one pair of parabolas doesn't describe, and no phonon energy, Huang–Rhys factor, barrier or width is given. The guest has a host atom's site at a charge of +2 but not at +3, so the zero-phonon line and any relaxation energy include that rearrangement, which a capture may not bring about.", "At a charge of −4 at least one starting structure didn't settle, or moved atoms too far out for this cell, and is left out. Where W has a partly filled d or f shell, its levels are less sure, since r²SCAN misplaces such a shell. The spin isn't settled, since in the first supercell, with two unpaired electrons the charge of −4 lies only about 0.08 eV higher than with none. That near the valence-band top, and at so high a charge, (+6/+5) may not lie in the gap at all, given the error of the correction for the cell's size. That near the conduction-band bottom, and at so high a charge, (−1/−3) and (−3/−4) may not lie in the gap at all, given the error of the correction for the cell's size. At a charge of +6 the correction for the cell's size is 0.4 eV. It takes the charge as a point, and hasn't been tested here at so high a charge, so what rests on that state is less sure than usual. The search stops at a charge of −4, though the defect may have room for more electrons. So a level may be missing, and the formation energy too high where the Fermi level is high.", "With the Fermi level less than 0.14 eV above the valence-band top its energy is below zero, so it would form until it had pushed the Fermi level back.", "The charges +4 and +3 are stable by 0.06 eV at most, which is within this method's error, so they may not all be stable. Its structure at a charge of 0, −1, −3 and −4 isn't described here, and may differ by bonds that are broken or made.", "The chemical potentials rest on energies at 0 K in r²SCAN+rVV10, by our DFT code, of the elements, the host and any competing phases, each relaxed within its symmetry and searched for lower magnetic states in small cells. Those phases were picked from lists of known and predicted crystals by earlier calculations and learned potentials' estimates, so one may have been missed. Unmeasured cells that seem to be only the host with a little of the guest weren't counted."], "on HSE06": ["Our DFT code then relaxed the perfect cell and 14 of the defect's structures in HSE06, on the same lattice but without dispersion forces. The perfect cell's atoms moved by up to 0.03 Å, which gained 0.14 eV, and the defect's structures were given the same moves beforehand. The valence-band top and the gap of 1.44 eV are HSE06's by our DFT code for the crystal's own cell, whose atoms were relaxed likewise, but on a k-mesh and with its symmetry kept. That widened the gap by 0.03 eV.", "At each structure's end our DFT code searched for a lower electronic state, with the net spin free. The atoms were held in that search, so it can miss a state that is lower only once they have moved. For the states that count it found none more than 0.03 eV lower.", "With r²SCAN+rVV10, VASP also relaxed the states that are stable or nearly so in a larger supercell, of 120 atoms whose images lie 16.7 Å apart, and corrected them likewise. That changed their energies by +0.73 eV at +6, +0.53 eV at +5, +0.23 eV at +4, +0.24 eV at +3, −0.06 eV at +2, −0.02 eV at +1, +0.05 eV at 0, −0.02 eV at −1, +0.10 eV at −2, +0.15 eV at −3 and +0.13 eV at −4. In that cell they and the perfect crystal were last relaxed with four k-points in place of one, which by itself changed their energies by up to 0.02 eV. HSE06 wasn't run in that cell, and its energies at those charges are given the same changes. A still larger cell might move a level by up to as much again, either way. Any other charge takes the change of the nearest one that was repeated, or of that one's earlier structure where the larger cell chose another.", "As the Fermi level rises through the gap, the defect's charge goes from +6 to +5, then +3, then +2, then −1, then −2, then −4. (+6/+5) lies 0.12 eV above the valence-band top and 1.32 eV below the conduction-band bottom. (+5/+3) lies 0.55 eV above the valence-band top and 0.89 eV below the conduction-band bottom. It takes more than one electron at once, but there the charge +4 lies 0.00 eV higher, so near that a negative U isn't shown. (+3/+2) lies 0.86 eV above the valence-band top and 0.59 eV below the conduction-band bottom. (+2/−1) lies 1.02 eV above the valence-band top and 0.43 eV below the conduction-band bottom. It takes more than one electron at once (negative U), and there the charge +1 lies 0.28 eV higher and 0 lies 0.11 eV higher. (−1/−2) lies 1.20 eV above the valence-band top and 0.24 eV below the conduction-band bottom. (−2/−4) lies 1.23 eV above the valence-band top and 0.21 eV below the conduction-band bottom. It takes more than one electron at once, but there the charge −3 lies 0.03 eV higher, so near that a negative U isn't shown.", "Counting from the valence-band top, the study from r²SCAN+rVV10's energies, in HSE06's gap of 1.41 eV on r²SCAN's structure, has (+6/+5) at 0.26 eV; (+5/+4) at 0.54 eV; (+4/+3) at 0.62 eV; (+3/+2) at 0.74 eV; (+2/0) at 0.93 eV; (0/−1) at 1.02 eV; (−1/−3) at 1.15 eV; (−3/−4) at 1.19 eV.", "At a charge of +5, with one unpaired electron and 68% of the atoms' spin on one W, it has 5 Se at 2.29 to 2.63 Å, and 2 Sb atoms have moved 0.7 Å off their sites. At a charge of +3, with three unpaired electrons and 70% of the atoms' spin on one W, it has 5 Se at 2.54 to 2.67 Å and 1 Sb at 2.70 Å, and one Sb atom has moved 0.8 Å away from it. At a charge of +6, it has 5 Se at 2.29 to 2.65 Å, and 2 Sb atoms have moved 0.6 to 0.8 Å off their sites. At a charge of +2, with two unpaired electrons and 74% of the atoms' spin on one W, it has 5 Se at 2.42 to 2.85 Å and 1 Sb at 2.71 Å, and one Sb atom has moved 2.2 Å away from it. At a charge of −1, with one unpaired electron and 59% of the atoms' spin on one W, it has 4 Se at 2.44 to 2.74 Å and 3 Sb at 2.74 to 2.84 Å, and one Se atom has moved 1.1 Å away from it.", "At a charge of 0 it can rearrange, but the best such structure that was found misses being stable by 0.11 eV where it comes nearest: it has 3 Se at 2.26 to 2.63 Å and 2 Sb at 2.72 to 2.75 Å, and one Sb atom has moved 1.1 Å away from it.", "The defect's own relaxation in HSE06 gained 0.09 eV at +6, 0.08 eV at +5, 0.04 eV at +4, 0.03 eV at +3, 0.04 eV at +2, 0.07 eV at +1, 0.05 eV at 0, 0.04 eV at −1, 0.06 eV at −2, 0.06 eV at −3 and 0.05 eV at −4.", "At a charge of +2 the defect can capture a hole from the valence-band top, which frees 0.86 eV. Its luminescence isn't settled, since with the atoms held the charge of +3 didn't stay on the defect, so these numbers are only for information. The atoms then rearrange, by 49.4 amu^½ Å in mass-weighted distance, and give 1.20 eV to phonons, which is more than that, so it gives off no light. Of that relaxation, 0.15 eV is the correction for the cell's size, mostly for the ions' polarisation beyond it. The motion and its forces are only those within the cell. An atom moves by 1.5 Å or more, even to the nearest copy of the final structure. Any error in HSE06's gap passes into these energies. So this capture's relaxation probably includes a step from one well to another, which one pair of parabolas doesn't describe, and no phonon energy, Huang–Rhys factor, barrier or width is given. The guest has a host atom's site at a charge of +2 but not at +3, so the zero-phonon line and any relaxation energy include that rearrangement, which a capture may not bring about.", "At a charge of −4 at least one starting structure didn't settle, or moved atoms too far out for this cell, and is left out. Where W has a partly filled d or f shell, its levels are less sure, since its starting structures and spins come from semilocal functionals, and a hybrid too can misplace such a shell. That near the valence-band top, and at so high a charge, (+6/+5) may not lie in the gap at all, given the error of the correction for the cell's size. That near the conduction-band bottom, and at so high a charge, (−1/−2) and (−2/−4) may not lie in the gap at all, given the error of the correction for the cell's size. At a charge of +6 the correction for the cell's size is −0.3 eV. It takes the charge as a point, and hasn't been tested here at so high a charge, so what rests on that state is less sure than usual. The search stops at a charge of −4, though the defect may have room for more electrons. So a level may be missing where the Fermi level is high."], "on DD-RSH-CAM": ["Our DFT code then relaxed the perfect cell and 14 of the defect's structures in DD-RSH-CAM, on the same lattice but without dispersion forces. The perfect cell's atoms moved by up to 0.03 Å, which gained 0.07 eV, and the defect's structures were given the same moves beforehand. The valence-band top and the gap of 1.37 eV are DD-RSH-CAM's by our DFT code for the crystal's own cell, whose atoms were relaxed likewise, but on a k-mesh and with its symmetry kept. That widened the gap by 0.02 eV. DD-RSH-CAM's share of exact exchange falls from 100% at short range to 7% at long range, which is the inverse of the crystal's electronic permittivity, and is half way between at 0.4 Å.", "At each structure's end our DFT code searched for a lower electronic state, with the net spin free. The atoms were held in that search, so it can miss a state that is lower only once they have moved. For the states that count it found none more than 0.03 eV lower.", "With r²SCAN+rVV10, VASP also relaxed the states that are stable or nearly so in a larger supercell, of 120 atoms whose images lie 16.7 Å apart, and corrected them likewise. That changed their energies by +0.73 eV at +6, +0.53 eV at +5, +0.23 eV at +4, +0.24 eV at +3, −0.06 eV at +2, −0.02 eV at +1, +0.05 eV at 0, −0.02 eV at −1, +0.10 eV at −2, +0.15 eV at −3 and +0.13 eV at −4. In that cell they and the perfect crystal were last relaxed with four k-points in place of one, which by itself changed their energies by up to 0.02 eV. DD-RSH-CAM wasn't run in that cell, and its energies at those charges are given the same changes. A still larger cell might move a level by up to as much again, either way. Any other charge takes the change of the nearest one that was repeated, or of that one's earlier structure where the larger cell chose another.", "As the Fermi level rises through the gap, the defect's charge goes from +6 to +5, then +4, then +3, then +2, then −1, then −2, then −3, then −4. (+6/+5) lies 0.09 eV above the valence-band top and 1.29 eV below the conduction-band bottom. (+5/+4) lies 0.42 eV above the valence-band top and 0.95 eV below the conduction-band bottom. (+4/+3) lies 0.45 eV above the valence-band top and 0.92 eV below the conduction-band bottom. (+3/+2) lies 0.87 eV above the valence-band top and 0.50 eV below the conduction-band bottom. (+2/−1) lies 1.00 eV above the valence-band top and 0.37 eV below the conduction-band bottom. It takes more than one electron at once (negative U), and there the charge +1 lies 0.33 eV higher and 0 lies 0.14 eV higher. (−1/−2) lies 1.09 eV above the valence-band top and 0.28 eV below the conduction-band bottom. (−2/−3) lies 1.20 eV above the valence-band top and 0.18 eV below the conduction-band bottom. (−3/−4) lies 1.23 eV above the valence-band top and 0.14 eV below the conduction-band bottom.", "Counting from the valence-band top, the study from r²SCAN+rVV10's energies, in HSE06's gap of 1.4 eV, has (+6/+5) at 0.26 eV; (+5/+4) at 0.54 eV; (+4/+3) at 0.62 eV; (+3/+2) at 0.74 eV; (+2/0) at 0.93 eV; (0/−1) at 1.02 eV; (−1/−3) at 1.15 eV; (−3/−4) at 1.19 eV. That puts (+6/+5) 1.15 eV, (+5/+4) 0.88 eV, (+4/+3) 0.79 eV, (+3/+2) 0.67 eV, (+2/0) 0.48 eV, (0/−1) 0.39 eV, (−1/−3) 0.26 eV and (−3/−4) 0.22 eV below HSE06's conduction-band bottom.", "At a charge of +4, with two unpaired electrons and 71% of the atoms' spin on one W, it has 5 Se at 2.38 to 2.65 Å and 1 Sb at 2.80 Å, and 2 Sb atoms have moved 0.6 to 0.7 Å away from it. At a charge of +5, with one unpaired electron and 69% of the atoms' spin on one W, it has 5 Se at 2.28 to 2.63 Å, and 2 Sb atoms have moved 0.7 Å off their sites. At a charge of +3, with three unpaired electrons and 71% of the atoms' spin on one W, it has 5 Se at 2.55 to 2.68 Å and 1 Sb at 2.71 Å, and one Sb atom has moved 0.8 Å away from it. At a charge of +6, it has 5 Se at 2.29 to 2.65 Å, and 2 Sb atoms have moved 0.6 to 0.7 Å off their sites. At a charge of +2, with two unpaired electrons and 75% of the atoms' spin on one W, it has 5 Se at 2.42 to 2.86 Å and 1 Sb at 2.72 Å, and one Sb atom has moved 2.2 Å away from it.", "At a charge of 0 it can rearrange, but the best such structure that was found misses being stable by 0.14 eV where it comes nearest: it has 3 Se at 2.27 to 2.63 Å and 2 Sb at 2.72 to 2.76 Å, and one Sb atom has moved 1.1 Å away from it.", "The defect's own relaxation in DD-RSH-CAM gained 0.05 eV at +6, 0.05 eV at +5, 0.03 eV at +4, 0.03 eV at +3, 0.04 eV at +2, 0.04 eV at +1, 0.03 eV at 0, 0.03 eV at −1, 0.06 eV at −2, 0.06 eV at −3 and 0.03 eV at −4.", "The following capture's numbers are only for information, and aren't settled, since one of its two states isn't counted as stable. At a charge of −1 the defect can capture a hole from the valence-band top, which frees 0.86 eV. Its luminescence isn't settled, since too much of its relaxation depends on how the final state lies in the supercell, so these numbers are only for information. The atoms then rearrange, by 44.0 amu^½ Å in mass-weighted distance, and give 0.37 eV to phonons, so the emission peaks at 0.50 eV. Of that relaxation, 0.09 eV is the correction for the cell's size, mostly for the ions' polarisation beyond it. The motion and its forces are only those within the cell. An atom moves by 1.5 Å or more, even to the nearest copy of the final structure. Any error in DD-RSH-CAM's gap passes into these energies. So this capture's relaxation probably includes a step from one well to another, which one pair of parabolas doesn't describe, and no phonon energy, Huang–Rhys factor, barrier or width is given. The two charges' structures weren't found in matching places and orientations, and copies that are alike in the crystal can differ in energy in this supercell at its one k-point. So the final state was relaxed again from its copy nearest the initial structure, and ended 0.21 eV higher. The relaxation above is to the state as first found, and is unsure by at least that difference, which is 56% of it. This capture is at the level (0/−1), 0.86 eV above the valence-band top and 0.51 eV below the conduction-band bottom. That isn't among the levels above, since the state at a charge of 0 misses being stable by 0.14 eV where it comes nearest. In that state, it has 3 Se at 2.27 to 2.63 Å and 2 Sb at 2.72 to 2.76 Å, and one Sb atom has moved 1.1 Å away from it.", "At a charge of −4 at least one starting structure didn't settle, or moved atoms too far out for this cell, and is left out. Where W has a partly filled d or f shell, its levels are less sure, since its starting structures and spins come from semilocal functionals, and a hybrid too can misplace such a shell. That near the valence-band top, and at so high a charge, (+6/+5) may not lie in the gap at all, given the error of the correction for the cell's size. That near the conduction-band bottom, and at so high a charge, (−1/−2), (−2/−3) and (−3/−4) may not lie in the gap at all, given the error of the correction for the cell's size. At a charge of +6 the correction for the cell's size is −0.3 eV. It takes the charge as a point, and hasn't been tested here at so high a charge, so what rests on that state is less sure than usual. The search stops at a charge of −4, though the defect may have room for more electrons. So a level may be missing where the Fermi level is high.", "The charges +4, −2 and −3 are stable by 0.05 eV at most, which is within this method's error, so they may not all be stable."]}, "run_times": ["HSE06 single point, with a search for lower states, in our DFT code, 2 runs (60 to 61 atoms): 1,031 to 2,292 s each on 8 vCPUs (Intel Xeon).", "HSE06 relaxation, with a search for lower states, in our DFT code, 15 runs (60 to 61 atoms): 496 to 3,202 s each on 8 vCPUs (AMD EPYC, Intel Xeon).", "HSE06 band edges of the host in our DFT code, 2 runs (20 atoms): 35 to 47 s each on 16 vCPUs (AMD EPYC).", "HSE06 relaxation of the host's own cell in our DFT code (20 atoms): 90 s on 8 vCPUs (AMD EPYC).", "DD-RSH-CAM single point, with a search for lower states, in our DFT code, 2 runs (60 to 61 atoms): 663 to 1,238 s each on 8 vCPUs (Intel Xeon).", "DD-RSH-CAM relaxation, with a search for lower states, in our DFT code, 16 runs (60 to 61 atoms): 625 to 3,868 s each on 8 vCPUs (AMD EPYC, Intel Xeon).", "DD-RSH-CAM band edges of the host in our DFT code, 2 runs (20 atoms): 53 to 59 s each on 16 vCPUs (AMD EPYC).", "DD-RSH-CAM relaxation of the host's own cell in our DFT code (20 atoms): 147 s on 8 vCPUs (AMD EPYC).", "HSE06 single point of a reference in our DFT code (1 atoms): 14 s on 8 vCPUs (AMD EPYC).", "r²SCAN+rVV10 single point, with a search for lower states, in our DFT code, 10 runs (60 to 61 atoms): 104 to 456 s each on 8 vCPUs (Intel Xeon).", "r²SCAN+rVV10 single point of a reference in our DFT code (1 atoms): 3 s on 8 vCPUs (AMD EPYC).", "G₀W₀ of the host in our DFT code (20 atoms): 87 s on 16 vCPUs (Intel Xeon).", "G₀W₀ of a doped supercell in our DFT code, 3 runs (61 atoms): 200 to 305 s each on 16 vCPUs (AMD EPYC, Intel Xeon)."]}